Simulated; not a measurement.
{"formula": "Ga2P3O9F3", "space_group": "P6_3/m", "property": "refractive index and optical absorption", "method": {"name": "r²SCAN by independent particles, moved to HSE06's gap, without excitons, local fields, phonons or spin–orbit coupling", "program": "dft", "known_error": "In our tests on 54 crystals with direct gaps over 1.2 eV, it missed the refractive index measured below the gap by 3% on average, while Abbe numbers were about a quarter too high, and absorption near the edge was often only half the measured."}, "notes": ["The onsets share the error of HSE06's gap. In our tests on 19 crystals other than halides to which it gave over 6 eV, HSE06 missed the measured gap, mostly an edge of absorption, by 0.65 eV on average, and was usually too narrow.", "The remaining notes are on the crystal's structure and ground state.", "The gap in r²SCAN is typically 20 to 30% too narrow, by our tests."], "values": {"refractive_index_at_long_wavelengths": 1.55, "electronic_permittivity": 2.39, "refractive_index_at_589_nm": 1.56, "refractive_index_at_589_nm_by_polarisation": {"across c": 1.55, "along c": 1.58}, "birefringence_at_long_wavelengths": 0.027, "birefringence_at_589_nm": 0.028, "abbe_number": 84, "onset_of_direct_absorption_at_1_per_μm_eV": 7.94, "onset_above_band_gap_eV": 0.77, "onset_of_direct_absorption_at_10_per_μm_eV": 8.52, "direct_absorption_at_589_nm_per_μm": 0, "efficiency_of_an_ideal_solar_cell_0.5_μm_thick_by_direct_absorption_percent": 0.0}, "structure": {"cell": {"a": 8.246, "c": 7.247}, "sites": [["Ga", "4f", "1/3", "2/3", 0.0495], ["P", "6h", 0.3742, 0.0435, 0.25], ["O", "6h", 0.1381, 0.5226, 0.25], ["O", "12i", 0.1533, 0.7039, 0.5744], ["F", "6h", 0.0253, 0.1893, 0.25]], "relaxed_in": "r²SCAN", "starting_structure": "a guess, made by putting other elements into another crystal's structure, and relaxing or resizing it with learned potentials"}, "ground_state": {"method": "r²SCAN", "program": "dft", "energy_above_hull_meV_per_atom": 0, "magnetic_order": "none"}, "notes_on_the_results": {"notes": ["Every transition is moved up by 1.23 eV, which makes the least direct gap 7.22 eV, as in HSE06. The band gap in HSE06 is 7.16 eV, and without phonons nothing is absorbed between the two.", "The transition across r²SCAN's least direct gap, at Γ, is forbidden or nearly so: its Kane energy 2|p|²/m is under 0.01 eV. The first transition at that point whose mean Kane energy is 1 eV or more lies 0.70 eV higher.", "Direct absorption that is under 1 per μm, but can still matter in a thick piece, begins at the least direct gap of 7.22 eV.", "The polarisations' onsets lie close together: their spread, from where one reaches 1 per μm to where all do, is 0.04 eV.", "Up to 14 eV, the mean ε₂, smoothed, has peaks of 1.2 at 8.8 eV, 1.2 at 9.4 eV and 3.2 at 12.2 eV."]}, "run_times": {"this_property": ["HSE06 single point with band energies (34 atoms, 3×3×3 k-mesh, bands at 4 k-points): 57 s on 16 vCPUs (AMD EPYC).", "r²SCAN single point with independent-particle optics, 2 runs (34 atoms, 4×4×4 k-mesh): 39 s (1 k-point for the optics, 67 empty bands) and 22 min (101 empty bands) on 4 vCPUs (AMD EPYC).", "Together these used 1.8 vCPU-hours."]}}